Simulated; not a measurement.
{"formula": "BaZrN2", "space_group": "P4/nmm", "property": "point defect", "of": {"defect": "interstitial N"}, "method": {"name": "HSE06 supercell at one k-point, with the atoms held where r²SCAN left them after a search in PBEsol, and corrected for its size", "program": "VASP 6.6.1, with our DFT code for the band gap and the permittivities, and pydefect 0.10.1 for the correction", "known_error": "This sort of defect wasn't checked systematically, but donors' levels deeper than 0.1 eV were 0.3 eV from measured ones on average, and anion vacancies' 0.5 eV."}, "notes": ["Charges from +3 to −3 were calculated, in a supercell of 64 atoms whose images lie 11.8 Å apart. There, at one mean-value k-point, away from Γ, VASP relaxed 25 defect structures with PBEsol, and then, with r²SCAN, the best at each charge that the defect held. A relaxation stops, often at its first step in the second functional, once it is predicted to gain under 4 meV more in the first or 8 meV in the second, and that gain is counted. One that runs out of steps may have up to 50 meV left. The size correction (after Kumagai and Oba) uses a static permittivity of 22 to 34 by axis.", "Each charge's spin was chosen in PBEsol, at a k-point that splits degenerate levels, so a higher one may be the true one. Only its likeliest places were calculated, so a lower one may have been missed. Only the nearest neighbours are listed, so longer bonds may be left out.", "The remaining notes are on the crystal's structure and ground state.", "The gap in r²SCAN is typically 20 to 30% too narrow, by our tests."], "caution": "Some of these results are doubtful; see the notes after them.", "values": {"host_band_gap_eV": 2.07, "stable_charges": [1, 0, -1], "transition_levels": [{"charges": "+1/0", "above_valence_band_eV": 1.16, "below_conduction_band_eV": 0.91}, {"charges": "0/-1", "above_valence_band_eV": 1.3, "below_conduction_band_eV": 0.77}]}, "structure": {"origin_choice": 2, "cell": {"a": 4.17, "c": 8.404}, "sites": [["Ba", "2c", 0.25, 0.25, 0.3481], ["Zr", "2c", 0.25, 0.25, 0.9124], ["N", "2a", 0.75, 0.25, 0], ["N", "2c", 0.25, 0.25, 0.6755]], "relaxed_in": "r²SCAN", "starting_structure": "a calculated one from the Materials Project"}, "ground_state": {"method": "r²SCAN", "program": "our DFT code", "energy_above_hull_meV_per_atom": 0, "magnetic_order": "none"}, "notes_on_the_results": {"notes": ["VASP then ran HSE06 on five of the defect's structures and on the perfect cell, with the atoms held. Those are the states that were stable in r²SCAN or might become so, and the hybrid hasn't tested any other charge. The valence-band top is the perfect cell's highest level, moved by r²SCAN's step from its k-point to the true top, and the gap of 2.1 eV is HSE06's by our DFT code.", "As the Fermi level rises through the gap, the defect's charge goes from +1 to 0, then −1. (+1/0) lies 1.16 eV above the valence-band top and 0.91 eV below the conduction-band bottom. (0/−1) lies 1.30 eV above the valence-band top and 0.77 eV below the conduction-band bottom.", "Counting from the valence-band top, the study from r²SCAN's energies, in the same gap, has (+2/+1) at 0.16 eV; (+1/0) at 1.14 eV; (0/−1) at 1.29 eV.", "At a charge of −1, it has 1 N at 1.33 Å. At a charge of 0, with one unpaired electron and 73% of the atoms' spin on two N, it has 1 N at 1.28 Å. At a charge of +1, with two unpaired electrons and 74% of the atoms' spin on two N, it has 1 N at 1.23 Å.", "At a charge of +3, HSE06 leaves a force of 3.0 eV/Å, net of any in the perfect cell, on an atom of a localised state that misses being stable by 0.49 eV, so that state might gain up to some tenths of an eV by relaxing.", "The charge 0 is stable by only 0.07 eV, which is within this method's error, so it may not be stable at all.", "The remaining notes are on the crystal's structure and ground state.", "Learned potentials relaxed some other structures of this formula and put them higher, and DFT didn't calculate them, so one may still be lower."]}, "run_times": {"this_property": ["Our DFT code, r²SCAN single point (8 atoms, 64 k-points): 3 s on 4 vCPUs (Intel Xeon 6975P-C).", "Our DFT code, HSE06 single point with band energies (8 atoms, 128 k-points, bands at 1 k-point): 24 s on 16 vCPUs (AMD EPYC).", "Our DFT code, r²SCAN single point with band energies (8 atoms, 128 k-points, bands at 4 k-points): 4 s on 4 vCPUs (Intel Xeon 6975P-C).", "Our DFT code, r²SCAN DFPT Γ-point phonons, permittivity and Born charges with their ground state (8 atoms, 144 k-points, further k-points of its own for the field's response): 68 s on 4 vCPUs (Intel Xeon 6975P-C).", "pydefect, finite-size charge corrections, 33 runs: 2 to 3 s each on 4 vCPUs, summing to 79 s.", "Its runs, timed or not, include those on the perfect crystal, and the semilocal search for the defect's structures."]}}